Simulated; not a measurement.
{"formula": "Ga0.75P0.25N", "space_group": "P6_3mc", "property": "random alloy", "of": {"alloy": "Ga1-xPxN", "x": 0.25}, "method": {"name": "r²SCAN on a special quasirandom cell of 120 atoms, at 0 K and without the entropy of mixing; the gap is HSE06's without spin–orbit coupling, self-consistent on one k-point, plus what a dense mesh adds in the end members, and with degenerate band edges averaged", "program": "The DFT code, and icet 4.0 for the arrangement", "known_error": "In our tests on 14 alloys of tetrahedral semiconductors, the gap (with spin–orbit coupling, where that was calculated) was on average 0.2 eV narrower than the measured one (mostly at low temperature); and six alloys' interaction parameters lay on average 0.03 eV from those fitted to phase diagrams, usually above."}, "notes": ["The distances are means over each shared site's 4 nearest atoms in the structure that is given, and leave out any bond that the cell has formed since.", "The formation energy is relative to α-Ga, black P (measured enthalpies usually start from red P or else from white P, which lies higher) and N₂ molecules."], "caution": "Some of these results are doubtful; see the notes after them.", "values": {"band_gap_eV": 1.49, "band_gap_with_spin_orbit_eV": 1.49, "gap_type": null, "bowing_at_this_x_eV": null, "end_members_gaps_in_this_structure_eV": {"GaN": 3.2}, "mixing_energy_meV_per_atom": -69.3, "interaction_parameter_eV_per_shared_site": -0.739, "formation_energy_eV_per_atom": -0.344, "density_g_per_cm3": 5.32, "volume_Å3_per_atom": 11.57, "volume_above_vegards_law_percent": -13.9, "mean_lengths_of_the_given_structures_bonds_Å": {"Ga–N": 2.0, "P–N": 2.04}}, "structure": {"cell": {"a": 3.257, "c": 5.043}, "sites": [[{"Ga": 0.75, "P": 0.25}, "2b", "1/3", "2/3", 0], ["N", "2b", "1/3", "2/3", 0.3631]], "relaxed_in": "r²SCAN", "starting_structure": "one between the relaxed GaN and PN, both begun in the structure of GaN, which is a calculated one from the Materials Project"}, "ground_state": {"method": "r²SCAN", "program": "dft", "energy_above_hull_meV_per_atom": 243}, "notes_on_the_results": {"notes": ["The cell didn't keep the structure that is given, since its atoms moved up to 1.6 Å from their sites, so its values are those of a distorted form.", "The valence top has only 4% of its weight at Γ and the conduction bottom has only 25% of its weight at Γ, unlike an end member's, so the gap counts as neither direct nor indirect. It may be narrower in a larger cell.", "The bowing has no value, since the end members' structures differ too much. Taken as they stand, the gaps would give 11.37 eV.", "That figure is of the gap at Γ, which is 3.20 eV in GaN and 4.89 in PN.", "In the form that it relaxes to, PN has a gap of 2.78 eV.", "PN keeps this space group, but differs much from GaN in its atoms' places or its cell's shape, and the mixing energy and Vegard's law are taken from that form.", "By a learned potential, PN would distort in this structure and gain 772 meV per atom. Its energy and volume leave that out, while the alloy's cell was free to distort, so the mixing energy may be too low, and the departure from Vegard's law may be the distortion's.", "Among measured and predicted phases the hull is of GaN (P6_3mc), P3N5 (C2/c) and GaP (F-43m), and lies 312 meV per atom below those end members.", "The structure is the supercell's average, in GaN's symmetry, and the atoms lie up to 1.63 Å from its sites. A learned potential took the relaxation's first steps, and DFT finished it."]}, "run_times": {"this_property": ["r²SCAN single point, 2 runs (4 atoms): 4 s (245 k-points, spin-polarised) and 5 s (1,008 k-points) on 4 vCPUs (Intel Xeon).", "r²SCAN relaxation (4 atoms, 245 k-points, 4 steps): 4 s on 4 vCPUs (Intel Xeon).", "r²SCAN single point with band energies, 2 runs (4 atoms, 245 k-points): 5 s (bands at 3 k-points) and 7 s (bands at 125 k-points) on 4 vCPUs (Intel Xeon).", "The learned potential PET-MAD, first guess at the structure, which DFT may not use (4 atoms): 17 s on 4 vCPUs (AMD EPYC).", "r²SCAN single point, 4 runs (4 atoms): from 4 s (180 k-points, spin-polarised) to 7 s (320 k-points, spin-polarised) on 4 vCPUs (AMD EPYC), summing to 20 s.", "r²SCAN relaxation, 6 runs (4 atoms): from 3 s (100 k-points, 2 steps) to 13 s (486 k-points, 22 steps) on 4 vCPUs (AMD EPYC), summing to 42 s.", "r²SCAN relaxation (120 atoms, 2×2×2 k-mesh, 16 steps): 1.8 min on 16 vCPUs (AMD EPYC).", "r²SCAN single point with band energies, 6 runs (4 atoms): from 3 s (5×5×5 k-mesh, bands at 24 k-points) to 6 s (5×5×5 k-mesh, bands at 90 k-points) on 4 vCPUs (AMD EPYC), summing to 21 s.", "r²SCAN single point with band energies (120 atoms, 1 k-point, bands at 1 k-point): 9 s on 16 vCPUs (AMD EPYC).", "The learned potential PET-MAD, relaxations of the shaken end members, with the choice of their supercell (120 atoms): 6.0 min on 4 vCPUs (AMD EPYC).", "HSE06 single point with band energies, 4 runs (4 atoms, bands at 4 k-points): from 6 s (245 k-points) to 10 s (30 k-points) on 16 vCPUs (Intel Xeon), summing to 32 s.", "icet and the learned potential PET-MAD, search for a special quasirandom structure, and its relaxation to start DFT from (120 atoms): 2.7 min on 4 vCPUs (Intel Xeon).", "r²SCAN relaxation, unconverged (120 atoms, 2×2×2 k-mesh, 15 steps): 2.0 min on 16 vCPUs (AMD EPYC).", "r²SCAN+SOC single point with band energies, 2 runs (4 atoms, 30 k-points, bands at 4 k-points): 4 s each on 4 vCPUs (AMD EPYC).", "HSE06 single point with unfolded bands (120 atoms, 1 k-point, bands at 1 k-point): 12 min on 16 vCPUs (Intel Xeon).", "Together these used 5.3 vCPU-hours.", "Its runs, timed or not, include those on its pure end members."]}}